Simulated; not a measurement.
{"formula": "V3Rh2Ir3", "space_group": "Immm", "property": "plasma frequency and Fermi velocity", "method": {"name": "r²SCAN", "program": "The DFT code and BoltzTraP2 26.3.1", "known_error": "In our tests on 28 metals, its plasma frequencies missed the measured ones by 13% in the median and were mostly too high, most of all in the magnets Fe and FeSn, at 1.7 and 2.6 times the measured."}, "notes": ["BoltzTraP2 interpolated the bands from 2236 irreducible k-points. The sums over the Fermi surface are at 300 K, without spin–orbit coupling. The plasma frequency is Drude's, unscreened. All electrons are taken to have one mean free path λ, which isn't calculated. Correlations that make electrons heavier are left out.", "These are the figures of the magnetic order that is given, and can change much with that order.", "The remaining notes are on the crystal's structure and ground state.", "r²SCAN can give a metal moments that are too large, or that the real one lacks, and can choose the wrong order."], "caution": "The crystal's structure or ground state is in some doubt; see the notes after the results.", "values": {"plasma_frequency_eV": 4.74, "rms_fermi_velocity_1e5_m_per_s": 3.9, "resistivity_times_mean_free_path_1e-16_ohm_m2": 9.72, "lowest_plasma_frequency_eV": 4.13, "highest_plasma_frequency_eV": 5.24, "resistivity_times_mean_free_path_along_best_axis_1e-16_ohm_m2": 8.1, "resistivity_times_mean_free_path_along_worst_axis_1e-16_ohm_m2": 13.0, "spin_polarisation_of_current_percent": 6}, "structure": {"cell": {"a": 3.669, "b": 3.853, "c": 15.486}, "sites": [["V", "2a", 0, 0, 0], ["V", "4j", 0.5, 0, 0.3706], ["Rh", "4i", 0, 0, 0.2527], ["Ir", "2c", 0.5, 0.5, 0], ["Ir", "4j", 0.5, 0, 0.1238]], "relaxed_in": "r²SCAN", "starting_structure": "a calculated one from the Alexandria database"}, "ground_state": {"method": "r²SCAN", "program": "dft", "energy_above_hull_meV_per_atom": 58, "magnetic_order": "ferromagnetic", "kind_of_order_is_decided_in_this_method": false}, "notes_on_the_results": {"notes": ["The plasma frequency is 5.24 eV along b, 4.79 along a and 4.13 along c, with a root mean square of 4.74.", "The resistivity times λ is 8.10 × 10⁻¹⁶ Ω m² along b, 9.21 along a and 13.0 along c, with a harmonic mean of 9.72.", "The mean plasma frequency is 3.45 eV for the majority spin and 3.25 eV for the minority spin, which add in squares. In these sums the two spins have 0.38 and 0.39 states per eV and atom, with root-mean-square velocities of 4.03 and 3.76 × 10⁵ m/s. With one relaxation time, the current's spin polarisation is 6%, in favour of the majority spin.", "The remaining notes are on the crystal's structure and ground state.", "The magnetic order is undecided, since the lowest states are too close to rank with confidence."]}, "run_times": {"this_property": ["r²SCAN single point with band energies, 11 runs (8 atoms, 800 k-points, spin-polarised): from 19 s (bands at 128 k-points) to 28 s (bands at 320 k-points) on 16 vCPUs (AMD EPYC), summing to 4.5 min.", "BoltzTraP2, band interpolation and Boltzmann transport, 4 runs (8 atoms): from 10 s (21 bands, 128 irreducible k-points) to 42 s (22 bands, 2,236 irreducible k-points) on 4 vCPUs (AMD EPYC), summing to 83 s.", "Together these used 78 vCPU-minutes."]}}